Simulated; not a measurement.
{"formula": "Pt14AgSb", "space_group": "Cmmm", "property": "optical response and colour of a metal", "method": {"name": "r²SCAN", "program": "dft", "known_error": "In our tests on 21 metals, its reflectance near 633 nm missed the measured one by 4 percentage points in the median, but by 19 to 28 in copper, TiN and AuAl₂, and in an earlier test by 38 in VN."}, "notes": ["The spectrum is that of independent particles, without local fields or spin–orbit coupling. The free electrons' damping isn't calculated, but taken as 0.1 eV. The transitions between bands are smeared by 0.1 eV, and their lifetimes, which would smooth peaks and dips, are left out.", "A reflectance is a flat surface's at normal incidence, and the colour is that of its mirror reflection in daylight. They and ε are means over polarisations. The film is free-standing and has that mean ε, and the sunlight is AM1.5G. The sphere is far smaller than the wavelength, and a value for a range is a mean over photon energy.", "The lowest plasmon is taken as the first energy at which ε₁ rises through zero with an ε₂ under 2, or under 5 if that zero is sharp."], "structure": {"cell": {"a": 5.504, "b": 9.589, "c": 9.612}, "sites": [["Pt", "2a", 0, 0, 0], ["Pt", "2b", 0.5, 0, 0], ["Pt", "4e", 0.25, 0.25, 0], ["Pt", "4f", 0.25, 0.25, 0.5], ["Pt", "8n", 0, 0.2533, 0.2486], ["Pt", "8o", 0.2468, 0, 0.2491], ["Ag", "2c", 0.5, 0, 0.5], ["Sb", "2d", 0, 0, 0.5]], "relaxed_in": "r²SCAN", "starting_structure": "a calculated one from the Alexandria database"}, "values": {"unscreened_plasma_energy_of_free_electrons_eV": 6.55, "least_unscreened_plasma_energy_over_polarisations_eV": 5.99, "polarisation_of_plasmon_and_onset": "along b", "lowest_plasmon_eV": null, "interband_onset_eV": null, "reflectance_percent": {"450 nm": 64, "550 nm": 71, "633 nm": 75, "650 nm": 76}, "permittivity_at_633_nm": {"ε1": -19, "ε2": 19}, "interband_ε2": {"0.5 eV": 120, "0.75 eV": 73, "1 eV": 46, "1.25 eV": 34, "1.5 eV": 25, "2 eV": 18, "3 eV": 11, "5 eV": 6.1}, "plasmonic_quality_−ε1/ε2_at_633_nm": 1.0, "colour_CIELAB": {"L*": 88, "a*": 0, "b*": 6, "C*": 6}, "sunlight_absorbed_by_an_opaque_piece_percent": 23, "daylight_through_a_10_nm_film_percent": 23, "width_of_hyperbolic_range_eV": 0.0, "absorption_of_a_small_sphere_in_water_um2_per_um3": {"400 to 700 nm": 15, "700 to 1350 nm": 2.2}, "mean_interband_ε2_from_800_to_2500_nm": 54}, "ground_state": {"method": "r²SCAN", "program": "dft", "energy_above_hull_meV_per_atom": 43, "magnetic_order": "none"}, "notes_on_the_results": {"notes": ["The free electrons' plasma energy is 6.55 eV (6.7 along a, 6.9 along b and 6.0 along c). The plasmon is given for light polarised along b, where the crystal conducts best. That polarisation's ε₁ first rises through zero at 6.11 eV, but with an ε₂ of 4.9 that is too damped to count as a plasmon. With such a loss a zero counts only if its width is under a fifth of its energy, and this one's width is more than that energy. That polarisation has no plasmon up to 24 eV.", "For light polarised along b, the ε₂ of the transitions between bands is already over 1 at 0.3 eV, the lowest energy that is looked at, so no onset is given.", "At 633 nm, depending on the polarisation, it reflects 77% along a, 73% along b and 74% along c, a contrast of 4 points.", "The absorption of a small sphere of it in water has no strong, clear peak between 0.5 and 5 eV, but rises to 81 μm² per μm³ by 5 eV. The sphere's plasmon needs ε₁ near −3.5 and a small ε₂.", "From 6.11 eV to 7.16 eV, ε₁ is negative for one polarisation and positive for another, and that is the widest of several such stretches. But to count as hyperbolic it has to be larger in size than ε₂ in both, and no such range is 0.05 eV wide. Within that stretch it comes nearest at 6.27 eV, where ε is −0.04 + 4.8i along a, 0.21 + 5.0i along b and −0.22 + 5.1i along c."]}, "run_times": {"this_property": ["r²SCAN single point with independent-particle optics (16 atoms, 256 k-points, 293 bands, k·p interpolation between the k-points): 2.0 min on 16 vCPUs (Intel Xeon)."]}}